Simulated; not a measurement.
{"series": "Capture at the levels of P_C–P_Si in 4H-SiC", "what_changes": "the charge", "about": "These values are gathered from the members' own records, and the series may have further members that aren't given here. A pair of members is compared in the methods that have both. The methods disagree on it if two put it in opposite orders, each by more than any stated margin, and it's otherwise too close to tell if one is within that margin. Signs are counted likewise. A percentage is null where the mean size is within the margin. Agreement between methods doesn't show that they're right.", "quantities": [{"quantity": "the level above the valence band, in eV", "methods_and_checks": ["DFT, in supercells of 120 to 224 sites, with the screened hybrid HSE06, r²SCAN with 1/ε∞ of exact exchange (DD-r²SCAN), the middle-range hybrid HISS and plain r²SCAN. Each has its own band edges and its own curves, along the line between the two charges' minima. A small v is a vacancy. HSE06's levels passed their lab check, missing 55 measured ones, mostly in Si, Ge and GaN, by 0.13 eV on average (10% of the gap), while HISS's and r²SCAN's failed it. HSE06's differences within a host missed by 0.14 eV, nearly their own mean size, its only three in oxides were about 0.4 eV too shallow, and no gate oxide or silicon nitride was checked."], "members": [{"member": "(+2/+1)", "note": "It lies on the hexagonal site of C and the quasi-cubic site of Si. +1 is never the stable charge. Its own record has further notes.", "HSE06": 2.49, "DD-r²SCAN": 2.59, "HISS": 2.88, "r²SCAN": 2.01}, {"member": "(+1/0)", "note": "It lies on the hexagonal site of C and the quasi-cubic site of Si. +1 is never the stable charge.", "HSE06": 2.46, "DD-r²SCAN": 2.64, "HISS": 2.85, "r²SCAN": 2.09}], "agreement": {"margin": 0.03, "all methods": {"on_each_member's_sign": {"disagree": 0}, "on_each_pair's_order": {"agree": 0, "disagree": 0}}, "DD-r²SCAN against HSE06": {"on_each_member's_sign": {"disagree": 0}, "on_each_pair's_order": {"agree": 0, "disagree": 0}, "mean_difference": 0.14, "mean_absolute_difference_as_percent_of_the_mean_size": 5.7, "mean_absolute_difference_in_changes_between_members_as_percent_of_their_mean_size": 266.7}, "HISS against HSE06": {"on_each_member's_sign": {"disagree": 0}, "on_each_pair's_order": {"agree": 0, "disagree": 0}, "mean_difference": 0.39, "mean_absolute_difference_as_percent_of_the_mean_size": 15.8, "mean_absolute_difference_in_changes_between_members_as_percent_of_their_mean_size": 0.0}, "r²SCAN against HSE06": {"on_each_member's_sign": {"disagree": 0}, "on_each_pair's_order": {"agree": 0, "disagree": 0}, "mean_difference": -0.425, "mean_absolute_difference_as_percent_of_the_mean_size": 17.2, "mean_absolute_difference_in_changes_between_members_as_percent_of_their_mean_size": 366.7}}}, {"quantity": "the mean of the two charges' relaxation energies, in eV", "methods_and_checks": ["DFT, in supercells of 120 to 224 sites, with the screened hybrid HSE06, r²SCAN with 1/ε∞ of exact exchange (DD-r²SCAN), the middle-range hybrid HISS and plain r²SCAN. Each has its own band edges and its own curves, along the line between the two charges' minima. A small v is a vacancy. These missed their lab check: 20 in HSE06, mostly in GaN, were too large by 0.17 eV on average (53% of their mean), as an offset and not a factor, though changes within a host were good to 28%."], "members": [{"member": "(+2/+1)", "note": "It lies on the hexagonal site of C and the quasi-cubic site of Si. +1 is never the stable charge. Its own record has further notes. HSE06's, DD-r²SCAN's, HISS's and r²SCAN's rest on an extended curve.", "HSE06": 0.56, "HISS": 0.69, "r²SCAN": 0.59}, {"member": "(+1/0)", "note": "It lies on the hexagonal site of C and the quasi-cubic site of Si. +1 is never the stable charge.", "HSE06": 0.71, "DD-r²SCAN": 0.74, "HISS": 0.83, "r²SCAN": 0.63}]}, {"quantity": "the classical barrier to capturing an electron, in eV, where the level is in the gap and the curves give one under 2.5", "methods_and_checks": ["DFT, in supercells of 120 to 224 sites, with the screened hybrid HSE06, r²SCAN with 1/ε∞ of exact exchange (DD-r²SCAN), the middle-range hybrid HISS and plain r²SCAN. Each has its own band edges and its own curves, along the line between the two charges' minima. A small v is a vacancy. These missed their lab check: half of 16 in HSE06 were 0.12 to 2.3 eV where the measured activation energy is under 0.09, so a high one doesn't show that the real capture is slow."], "members": [{"member": "(+2/+1)", "note": "It lies on the hexagonal site of C and the quasi-cubic site of Si. +1 is never the stable charge. Its own record has further notes. HSE06's, DD-r²SCAN's, HISS's and r²SCAN's rest on an extended curve.", "HSE06": 0.06, "HISS": 0.05, "r²SCAN": 0.01}, {"member": "(+1/0)", "note": "It lies on the hexagonal site of C and the quasi-cubic site of Si. +1 is never the stable charge. HSE06's, DD-r²SCAN's and HISS's rest on an extended curve.", "HSE06": 0.01, "DD-r²SCAN": 0.04, "HISS": 0.01, "r²SCAN": 0.0}]}, {"quantity": "the classical barrier to capturing a hole, in eV, where the level is in the gap and the curves give one under 2.5", "methods_and_checks": ["DFT, in supercells of 120 to 224 sites, with the screened hybrid HSE06, r²SCAN with 1/ε∞ of exact exchange (DD-r²SCAN), the middle-range hybrid HISS and plain r²SCAN. Each has its own band edges and its own curves, along the line between the two charges' minima. A small v is a vacancy. These missed their lab check: half of 16 in HSE06 were 0.12 to 2.3 eV where the measured activation energy is under 0.09, so a high one doesn't show that the real capture is slow."], "members": [{"member": "(+2/+1)", "note": "It lies on the hexagonal site of C and the quasi-cubic site of Si. +1 is never the stable charge. Its own record has further notes."}, {"member": "(+1/0)", "note": "It lies on the hexagonal site of C and the quasi-cubic site of Si. +1 is never the stable charge. HSE06's, DD-r²SCAN's, HISS's and r²SCAN's rest on an extended curve."}]}]}